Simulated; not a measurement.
{"formula": "BaAg2SnSeS3", "space_group": "P1", "property": "Pockels effect", "method": {"name": "r²SCAN perturbation theory for χ⁽²⁾, the Raman tensors and the Born charges, and r²SCAN+rVV10 finite displacements for the vibrations at Γ, in a clamped cell at 0 K and at low optical frequency", "program": "The DFT code, with our own scripts for combining those by Veithen, Gonze and Ghosez's formula", "known_error": "In our tests on three crystals whose gaps in r²SCAN are under 1.5 eV, CdSe's r was 0.9 times the measured one, GaAs's 1.4 times, and CuCl's had the wrong sign."}, "notes": ["r is in Voigt's notation, with x along a and y in the plane of a and b. Symmetry gives the entries that aren't listed, and all change sign in the inverted crystal.", "Each largest value is over all polarisations of the light and directions of the field. The field's sense, which isn't given, is the one that makes r positive, and its parts' signs follow that.", "A field E changes the refractive index n by −n³rE/2.", "The electrons' and the ions' parts are given for the six largest entries only.", "Where a cation has a lone pair, as Pb, Bi and Sn can, r²SCAN can greatly overstate the polar distortion, as it did in PbTiO₃ and Sn₂P₂S₆.", "The values leave out spin–orbit coupling.", "The remaining notes are on the crystal's structure and ground state.", "r²SCAN+rVV10 puts Cu's and Ag's filled d levels too high, so such a compound's gap is typically 0.6 to 1.1 eV too narrow, and can close."], "values": {"largest_r_pm_per_V": 6.02, "largest_n3r_pm_per_V": 92.7, "largest_n3r_over_the_permittivity_along_the_field_pm_per_V": 7.37, "of_the_largest_r": {"light_polarised": "at θ = 45° from z and φ = 37° from x", "field": "at θ = 14° from z and φ = 41° from x", "electrons_part_pm_per_V": 1.17, "ions_part_pm_per_V": 4.84, "clamped_permittivity_along_the_field": 13.2, "vibrations_that_give_most": [{"frequency_cm-1": 42, "part_pm_per_V": 1.55, "kinetic_energy": "63% on Ag and 23% on Ba"}, {"frequency_cm-1": 228, "part_pm_per_V": 1.14, "kinetic_energy": "51% on Se, 29% on Sn and 14% on S"}, {"frequency_cm-1": 58, "part_pm_per_V": 0.84, "kinetic_energy": "56% on Ag, 22% on Ba and 10% on S"}]}, "of_the_largest_n3r_over_the_permittivity": {"light_polarised": "at θ = 38° from z and φ = 37° from x", "field": "at θ = 32° from z and φ = 63° from x", "refractive_index": 2.504, "r_pm_per_V": 5.61, "electrons_part_pm_per_V": 1.21, "ions_part_pm_per_V": 4.39, "clamped_permittivity_along_the_field": 11.9, "vibrations_that_give_most": [{"frequency_cm-1": 42, "part_pm_per_V": 1.29, "kinetic_energy": "63% on Ag and 23% on Ba"}, {"frequency_cm-1": 228, "part_pm_per_V": 0.94, "kinetic_energy": "51% on Se, 29% on Sn and 14% on S"}]}, "r_pm_per_V": {"r43": 4.31, "r53": 3.48, "r22": -2.49, "r11": -2.41, "r32": 2.04, "r21": 1.86, "r62": 1.83, "r13": 1.74, "r31": 1.5, "r23": -1.5, "r42": -0.73, "r51": 0.6, "r12": 0.43, "r41": 0.42, "r52": -0.26, "r63": 0.2, "r33": 0.19, "r61": 0.03}, "electrons_parts_pm_per_V": {"r43": 0.95, "r53": 0.53, "r22": -0.77, "r11": -0.67, "r32": 0.83, "r21": 0.56}, "ions_parts_pm_per_V": {"r43": 3.36, "r53": 2.95, "r22": -1.72, "r11": -1.73, "r32": 1.2, "r21": 1.3}, "refractive_indices_for_light_polarised": {"at θ = 88° from z and φ = 47° from x": 2.388, "at θ = 51° from z and φ = −44° from x": 2.554, "at θ = 39° from z and φ = 139° from x": 2.637}}, "structure": {"cell": {"a": 6.4, "b": 6.44, "c": 6.487, "alpha": 115.2, "beta": 111.86, "gamma": 101.19}, "sites": [["Ag", "1a", 0, 0, 0], ["Ag", "1a", 0.3861, 0.356, 1.0005], ["Ba", "1a", 0.7019, 0.1931, 0.512], ["Sn", "1a", 0.1956, 0.6853, 0.4907], ["Se", "1a", 0.2312, 0.7214, 0.9069], ["S", "1a", 0.1741, 0.0612, 0.5101], ["S", "1a", 0.5612, 0.6531, 0.4849], ["S", "1a", 0.8306, 0.3162, 0.105]], "relaxed_in": "r²SCAN+rVV10", "starting_structure": "a calculated one from the Open Quantum Materials Database"}, "ground_state": {"method": "r²SCAN+rVV10", "program": "dft", "energy_above_hull_meV_per_atom": 4, "magnetic_order": "none"}, "notes_on_the_results": {"notes": ["The electrons' response keeps r²SCAN's own gap, which is about 0.7 eV on its k-mesh, though a mesh can miss the band edges. The cell is clamped, as above its acoustic resonances, so the part that a piezoelectric strain adds is left out.", "The product n³r is largest for about the same light and field as r."]}, "run_times": {"this_property": ["r²SCAN DFPT Raman tensors and χ⁽²⁾ with their ground state (8 atoms, 4×4×4 k-mesh, 7×7×7 k-mesh for the density and further k-points of its own for the field's response): 8.1 min on 16 vCPUs (AMD EPYC).", "r²SCAN+rVV10 finite-difference Γ-point phonons with their ground state (8 atoms, 5×5×5 k-mesh): 3.0 min on 16 vCPUs (AMD EPYC).", "r²SCAN DFPT permittivity and Born charges with their ground state (8 atoms, 5×5×5 k-mesh, further k-points of its own for the field's response): 62 s on 16 vCPUs (AMD EPYC).", "Together these used 3.2 vCPU-hours."]}}